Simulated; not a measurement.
{"formula": "Cs3ScS3", "space_group": "C2/m", "property": "spin–orbit splittings at the band edges", "method": {"name": "r²SCAN with spin–orbit coupling", "program": "dft", "known_error": "In our tests on 11 semiconductors with no atom heavier than tellurium, r²SCAN's split-off energies were typically 5% under the measured ones (in Carrier and Wei, arXiv:cond-mat/0403409), while its gaps are usually too narrow, and its spin splittings have had only one test against measurement (Sakano et al., arXiv:1205.3005)."}, "notes": ["The bands, and so the gap, were made self-consistent with spin–orbit coupling, with no atom moved.", "The crystal has an inversion, which with time reversal keeps every level twofold, so no band's spins are split.", "Coordinates of k are in the reciprocal axes of the conventional cell.", "The remaining notes are on the crystal's structure and ground state.", "The gap in r²SCAN+rVV10 is typically 20 to 30% too narrow, by our tests."], "values": {"r²SCAN_gap_without_the_coupling_eV": 2.88, "r²SCAN_gap_with_the_coupling_eV": 2.88, "valence_top_at": "zone-boundary point k = (0, 1, 0)", "conduction_bottom_at": "zone-boundary point k = (0, 1, 0)", "valence_spin_splitting_meV": 0, "valence_spin_splitting_coefficient_α_eV_Å": 0, "conduction_spin_splitting_meV": 0, "conduction_spin_splitting_coefficient_α_eV_Å": 0}, "structure": {"cell": {"a": 9.237, "b": 13.752, "c": 8.378, "beta": 103.4}, "sites": [["Cs", "4g", 0, 0.1769, 0], ["Cs", "4h", 0, 0.2637, 0.5], ["Cs", "4i", 0.3794, 0, 0.1437], ["Sc", "4i", 0.1651, 0, 0.6454], ["S", "4i", 0.1007, 0, 0.3397], ["S", "8j", 0.2085, 0.3583, 0.2257]], "relaxed_in": "r²SCAN+rVV10", "starting_structure": "a calculated one, made by putting other elements into a structure from the Materials Project or the Crystallography Open Database and relaxing it with the learned potential PET-OMat"}, "ground_state": {"method": "r²SCAN+rVV10", "program": "dft", "energy_above_hull_meV_per_atom": 0, "magnetic_order": "none"}, "notes_on_the_results": {"notes": ["Without the coupling, the valence edge at Γ has three levels within 185 meV. With it, the second pair of levels there lies 82 meV lower than the first, and the third 183 meV lower. The closest fit to one threefold level has a split-off energy of under 1 meV. That doesn't count as a value, since unrelated levels can fit so small an energy by chance.", "Without the coupling, the conduction edge isn't a threefold level that lies clear of the other bands, so it gets no split-off energy."]}, "run_times": {"this_property": ["r²SCAN single point (14 atoms, 3×3×3 k-mesh): 13 s on 4 vCPUs (Intel Xeon).", "r²SCAN single point (14 atoms, 84 k-points): 6 s on 16 vCPUs (AMD EPYC).", "r²SCAN single point with band energies, 2 runs (14 atoms, 3×3×3 k-mesh): 11 s (bands at 22 k-points) and 20 s (bands at 76 k-points) on 16 vCPUs (AMD EPYC).", "r²SCAN+SOC single point with band energies (14 atoms, 3×3×3 k-mesh, with a search for the band edges over many further k-points): 19 s on 16 vCPUs (AMD EPYC).", "Together these used 16 vCPU-minutes."]}}